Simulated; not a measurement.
{"formula": "PtGeO4", "space_group": "C2/m", "property": "Seebeck coefficient against doping and temperature", "of": {"carriers": "holes"}, "method": {"name": "Boltzmann equation at a constant relaxation time, on HSE06's bands with spin–orbit coupling, as our own script fitted them to its levels and r²SCAN's", "program": "The DFT code and BoltzTraP2 26.3.1", "known_error": "In our only tests with gaps over 1 eV in r²SCAN, on three oxides and TiCoSb, whose gaps reach 2.2 eV, it fell short of all 14 measured coefficients, typically by a third."}, "notes": ["BoltzTraP2 interpolated the bands from 479 k-points that symmetry leaves distinct, and misses further points near the edges by about 1 meV.", "Each mass is that of one parabolic band with as many holes and the same conductivity or Seebeck coefficient.", "The values without an axis are for grains of all orientations side by side. In so low a symmetry the axes are the conductivity's principal ones, which are found anew at each doping and temperature.", "While one sign of carrier conducts, the coefficient depends on how the relaxation time changes with energy, and not on its length. The second set of values has scattering in proportion to the density of states, which in doped crystals missed measurements by more, nearly always falling short, and sometimes had the wrong sign.", "Doping only moves the Fermi level in the static crystal's bands, which is crude at 10²¹ per cm³. Phonon drag and polarons are left out, and whether the crystal can be so doped or so heated isn't calculated.", "The remaining notes are on the crystal's structure and ground state.", "In our tests on compounds of Rh, Ir, Pd, Pt or Au with oxygen or a halogen, the gap in r²SCAN+rVV10 was typically 30 to 50% narrower than HSE06's, which may itself be too wide."], "caution": "Some of these results are doubtful; see the notes after them.", "structure": {"cell": {"a": 10.161, "b": 2.978, "c": 5.186, "beta": 121.25}, "sites": [["Pt", "2a", 0, 0, 0], ["Ge", "2d", 0, 0.5, 0.5], ["O", "4i", 0.1098, 0, 0.4546], ["O", "4i", 0.3899, 0, 0.0705]], "relaxed_in": "r²SCAN+rVV10", "starting_structure": "a calculated one from the Alexandria database"}, "values": {"net_doping_per_cm3": [1e+18, 1e+19, 1e+20, 1e+21], "seebeck_coefficient_microvolt_per_K": {"300 K": [706, 508, 312, 139], "600 K": [803, 605, 408, 217], "900 K": [847, 648, 450, 254]}, "seebeck_coefficient_with_scattering_by_density_of_states_microvolt_per_K": {"300 K": [645, 447, 252, 80], "600 K": [738, 540, 342, 157], "900 K": [797, 599, 401, 210]}, "seebeck_coefficient_by_axis_microvolt_per_K": {"best conducting": {"300 K": [708, 510, 314, 142], "600 K": [804, 606, 408, 218], "900 K": [844, 646, 448, 251]}, "second": {"300 K": [694, 495, 299, 114], "600 K": [764, 566, 368, 172], "900 K": [895, 697, 499, 303]}, "third": {"300 K": [717, 519, 324, 160], "600 K": [848, 650, 453, 265], "900 K": [802, 603, 405, 208]}}, "conductivity_over_relaxation_time_1e18_per_ohm_m_s": {"300 K": [0.012, 0.12, 1.2, 11], "600 K": [0.0098, 0.098, 0.98, 9.3], "900 K": [0.0082, 0.082, 0.82, 7.9]}, "conductivity_over_relaxation_time_by_axis_1e18_per_ohm_m_s": {"best conducting": {"300 K": [0.025, 0.25, 2.5, 24], "600 K": [0.021, 0.21, 2.1, 20], "900 K": [0.018, 0.18, 1.8, 17]}, "second": {"300 K": [0.0068, 0.068, 0.67, 5.8], "600 K": [0.0046, 0.046, 0.45, 3.9], "900 K": [0.0038, 0.038, 0.38, 3.8]}, "third": {"300 K": [0.0034, 0.034, 0.34, 3.3], "600 K": [0.0036, 0.036, 0.36, 3.6], "900 K": [0.0031, 0.031, 0.31, 2.8]}}, "fermi_level_below_the_valence_band_top_eV": {"300 K": [-0.15, -0.09, -0.03, 0.06], "600 K": [-0.36, -0.24, -0.12, 0.01], "900 K": [-0.59, -0.41, -0.23, -0.04]}, "conductivity_mass_in_electron_masses": {"300 K": [2.4, 2.4, 2.4, 2.6], "600 K": [2.9, 2.9, 2.9, 3.0], "900 K": [3.4, 3.4, 3.4, 3.6]}, "seebeck_mass_in_electron_masses": {"300 K": [5.2, 5.2, 5.2, 5.5], "600 K": [5.5, 5.5, 5.5, 5.6], "900 K": [5.1, 5.1, 5.1, 5.1]}, "highest_power_factor_over_relaxation_time_1e10_W_per_m_K2_s": {"300 K": 21, "600 K": 44, "900 K": 51}, "doping_at_that_power_factor_per_cm3": {"300 K": 1e+21, "600 K": 1e+21, "900 K": 1e+21}, "seebeck_coefficient_at_that_power_factor_microvolt_per_K": {"300 K": 139, "600 K": 217, "900 K": 254}, "gap_of_these_bands_eV": 3.59}, "ground_state": {"method": "r²SCAN+rVV10", "program": "dft", "energy_above_hull_meV_per_atom": 119, "magnetic_order": "none"}, "notes_on_the_results": {"notes": ["The bands are r²SCAN's, corrected by a fit to HSE06's own levels at 77 k-points. Near the edges the fit misses a point that is left out of it by about 3 meV, on average.", "The bands have a gap of 3.59 eV, against a gap of 2.27 eV in r²SCAN with spin–orbit coupling.", "Within 0.3 eV of their top, the valence bands have maxima at a point near k = (0.01, 0.28, −0.5) (2 valleys). Here k is in the reciprocal axes of the conventional cell. Valleys with a barrier of under 15 meV between them count as one.", "The highest power factor is sought among the dopings of 10¹⁷ to 10²¹ per cm³ that give the coefficient the carriers' own sign, and leave the Fermi level within 0.5 eV of the gap. At 300, 600 and 900 K it is still rising at one of those limits."]}, "run_times": {"this_property": ["r²SCAN single point, 2 runs (6 atoms): 5 s (135 k-points) and 8 s (560 k-points) on 4 vCPUs (AMD EPYC).", "r²SCAN single point with band energies, 2 runs (6 atoms, 135 k-points): 6 s (bands at 15 k-points) and 10 s (bands at 216 k-points) on 4 vCPUs (AMD EPYC).", "r²SCAN+SOC single point with band energies, 4 runs (6 atoms, 135 k-points): from 9 s (bands at 153 k-points) to 15 s (bands at 156 k-points) on 16 vCPUs, summing to 44 s.", "r²SCAN+SOC single point with band energies, 2 runs (6 atoms, 135 k-points): 7 s (bands at 18 k-points) and 10 s (bands at 29 k-points) on 4 vCPUs (AMD EPYC).", "Gaussian-process model of a hybrid's correction to the bands, 3 runs: 2 s each on 4 vCPUs (AMD EPYC), summing to 6 s.", "HSE06+SOC single point with band energies, 2 runs (6 atoms, 80 k-points, light settings): 14 s (bands at 28 k-points) and 17 s (bands at 20 k-points) on 16 vCPUs (AMD EPYC).", "BoltzTraP2, band interpolation and Boltzmann transport (6 atoms, 5 bands, 479 irreducible k-points): 13 s on 4 vCPUs (AMD EPYC).", "BoltzTraP2, band interpolation and search for valleys (6 atoms, 5 bands, 479 irreducible k-points): 7 s on 4 vCPUs (AMD EPYC).", "Together these used 25 vCPU-minutes."]}}